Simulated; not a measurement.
{"material": "ZrGa on 4H-SiC(0001)", "family": "contacts to silicon carbide", "design": {"semiconductor": "4H-SiC", "face": "(0001)", "contact": "ZrGa"}, "name": "ZrGa on 4H-SiC(0001)", "semiconductor": "4H-SiC", "semiconductor_face": "(0001)", "contact": "ZrGa", "contact_structure": "relaxed from COD 1522708", "contact_space_group": "I4_1/amd", "spin": "none, so any magnetic order is left out", "terminating_element": null, "segregated_element": null, "method": "Periodic cells of alternating semiconductor and contact, each with two interfaces and its own orientation of the contact, which takes the strain. The learned potential PET-MAD chose each cell's endings and arrangement. Our DFT code then relaxed all but the semiconductor's middle in r²SCAN (PAW, 480 eV). A barrier joins r²SCAN's Fermi level to the bulk's HSE06 band edges through the electrostatic potential in that middle, with spin–orbit coupling in the valence edge. It is the named face's, and the interface energy is the mean of that face's and the opposite one's. The interface energy is against the bulk semiconductor and the strained contact, whose strain energy is the learned potential's, at the chemical potentials given, which are in the middle of any range that is left free, and against the pure element for any added atoms. That with no reservoir has each cell at the potentials that favour it least, of those that the two crystals allow. A relaxation has settled once its forces are under 0.12 eV/Å and the next step promises under 0.03 eV, or once they are under 0.35 eV/Å and two steps have gained under 0.03 eV.", "check_against_measurements": {"summary": "This method failed its comparison with measurements on such contacts. Against 8 published barriers of cleanly laid or reacted contacts on bare 6H-SiC, it was 0.39 eV off (root mean square), and 0.18 eV too high on average. Seven more, on oxygen-covered 3C-SiC, were 0.71 eV too low. Over all 15, the difference between two contacts was 0.51 eV off, which is worse than the 0.41 eV of predicting none, and had the right sign in only 12 of 23 pairs that differ by 0.2 eV or more. Most compounds, and interface energies, are unchecked. The calculated gaps are 0.11 to 0.14 eV under the measured ones in Hara's thesis (Kyoto University). So these values are this method's, and aren't known to be a real contact's.", "properties": {}}, "notes": ["with one cell, the barrier is that of the arrangement found, and another search could give a different one", "on this polar face the barrier is rough, as the potential's slope in the semiconductor's middle is followed in a straight line to the face", "every interface is clean and at 0 K; the search lets the outer 3 to 4 Å of each crystal mix, which for a reactive metal can take up most or all of the contact, as that may be only 11 Å thick", "the search is short and can miss the lowest arrangement, and the barriers have no image lowering or band bending", "the k-mesh is shifted to leave out the zone's centre, so states at a band's very edge aren't sampled; a negative barrier means that the Fermi level lies in the band, and its size is rough", "VASP supplied the band edges' small steps from the k-mesh to the true extrema, and the spin–orbit shift", "the search could add or remove outer atoms, so the element that meets the contact needn't be the one that usually ends this face"], "electron_barrier_eV": 0.95, "hole_barrier_eV": 2.19, "hse06_band_gap_eV": 3.14, "interface_energy_J_per_m2": 1.86, "interface_energy_with_no_reservoir_J_per_m2": 1.86, "values_are": "means over the cells", "cells_without_a_result": 0, "barrier_standard_error_eV": 0.27, "barrier_standard_error_is": "from the 0.27 eV by which such a contact's cells usually scatter", "chemical_potentials_against_the_elements_eV": {"Si": -0.36, "C": -0.36, "Zr": -0.73, "Ga": -0.73}, "cells": [{"contact_face": "(001)", "contact_strains_percent": [1.1, -2.8], "area_angstrom2": 73.7, "formula": "C81Ga40Si81Zr40", "electron_barrier_eV": 0.95, "hole_barrier_eV": 2.19, "interface_energy_J_per_m2": 1.86, "rough_electron_barrier_at_the_opposite_face_eV": 1.84, "k_mesh": [6, 2, 1], "largest_force_eV_per_angstrom": 0.067, "relaxation_settled": true, "thickest_mixed_layer_angstrom": 0.0, "contact_atoms": 80, "contact_atoms_over_3.6_angstrom_from_the_semiconductors": 60, "structure_from_the_learned_potential": {"lattice_angstrom": [[0.0, 5.327, 0.0], [-13.841, -2.664, 0.0], [-4.663, 1.718, 43.387]], "species": ["Zr", "Zr", "Zr", "Zr", "Zr", "Ga", "Ga", "Ga", "Ga", "Ga", "Ga", "Ga", "Ga", "Ga", "Ga", "Zr", "Zr", "Zr", "Zr", "Zr", "C", "C", "C", "C", "C", "C", "C", "C", "C", "Si", "Si", "Si", "Si", "Si", "Si", "Si", "Si", "Si", "C", "C", "C", "C", "C", "C", "C", "C", "C", "Si", "Si", "Si", "Si", "Si", "Si", "Si", "Si", "Si", "C", "C", "C", "C", "C", "C", "C", "C", "C", "Si", "Si", "Si", "Si", "Si", "Si", "Si", "Si", "Si", "C", "C", "C", "C", "C", "C", "C", "C", "C", "Si", "Si", "Si", "Si", "Si", "Si", "Si", "Si", "Si", "C", "C", "C", "C", "C", "C", "C", "C", "C", "Si", "Si", "Si", "Si", "Si", "Si", "Si", "Si", "Si", "C", "C", "C", "C", "C", "C", "C", "C", "C", "Si", "Si", "Si", "Si", "Si", "Si", "Si", "Si", "Si", "C", "C", "C", "C", "C", "C", "C", "C", "C", "Si", "Si", "Si", "Si", "Si", "Si", "Si", "Si", "Si", "C", "C", "C", "C", "C", "C", "C", "C", "C", "Si", "Si", "Si", "Si", "Si", "Si", "Si", "Si", "Si", "C", "C", "C", "C", "C", "C", "C", "C", "C", "Si", "Si", "Si", "Si", "Si", "Si", "Si", "Si", "Si", "Zr", "Zr", "Zr", "Zr", "Zr", "Ga", "Ga", "Ga", "Ga", "Ga", "Ga", "Ga", "Ga", "Ga", "Ga", "Zr", "Zr", "Zr", "Zr", "Zr", "Zr", "Zr", "Zr", "Zr", "Zr", "Ga", "Ga", "Ga", "Ga", "Ga", "Ga", "Ga", "Ga", "Ga", "Ga", "Zr", "Zr", "Zr", "Zr", "Zr", "Zr", "Zr", "Zr", "Zr", "Zr", "Ga", "Ga", "Ga", "Ga", "Ga", "Ga", "Ga", "Ga", "Ga", "Ga", "Zr", "Zr", "Zr", "Zr", "Zr"], "cartesian_positions_angstrom": [[-4.847, 2.5, -15.448], [-7.621, -0.164, -15.432], [-10.39, 2.457, -15.428], [-13.15, -0.173, -15.434], [-2.094, -0.208, -15.433], [-4.863, -0.165, -14.794], [-13.16, 2.496, -14.763], [-2.086, 2.461, -14.769], [-10.387, -0.204, -14.743], [-7.61, 2.515, -14.73], [-0.654, 3.786, -13.193], [-3.488, 1.084, -13.197], [-8.936, 1.049, -13.159], [-11.808, -1.494, -13.161], [-6.23, 3.971, -13.12], [-6.191, 1.367, -12.306], [-11.656, 1.175, -12.295], [-0.849, 1.101, -12.245], [-3.328, 3.672, -12.173], [-9.092, -1.687, -12.146], [-10.745, 2.631, -10.454], [-1.577, 2.618, -10.458], [-7.682, 2.659, -10.449], [-4.636, 2.67, -10.435], [-3.044, -0.08, -10.426], [-9.251, -0.088, -10.421], [-13.826, -2.608, -10.371], [-12.317, 0.075, -10.358], [-6.153, 0.097, -10.342], [-9.22, 1.703, -9.837], [-3.101, 1.709, -9.831], [-1.5, 4.404, -9.809], [-10.814, -0.907, -9.806], [-7.647, -0.866, -9.798], [-4.658, -0.856, -9.789], [-13.821, -0.823, -9.739], [-12.32, 1.841, -9.719], [-6.156, 1.842, -9.685], [-9.224, 1.756, -7.906], [-3.083, 1.758, -7.903], [-10.773, -0.902, -7.885], [-1.529, 4.423, -7.887], [-7.69, -0.893, -7.88], [-4.612, 4.438, -7.876], [-0.008, 1.786, -7.849], [-12.299, 1.79, -7.837], [-6.154, 1.794, -7.82], [-9.23, 3.536, -7.272], [-3.072, 3.537, -7.27], [-1.547, 0.877, -7.261], [-10.757, 0.878, -7.257], [-7.698, 0.882, -7.245], [-4.607, 0.884, -7.242], [-13.842, 0.894, -7.229], [-12.304, -1.765, -7.227], [-6.152, 3.568, -7.227], [-1.54, 0.884, -5.356], [-12.304, -1.772, -5.338], [-13.84, 0.89, -5.338], [-9.228, -1.781, -5.361], [-10.762, 0.884, -5.354], [-6.152, 3.557, -5.337], [-7.692, 0.885, -5.348], [-3.075, 3.547, -5.36], [-4.612, 0.886, -5.346], [-13.845, -0.889, -4.726], [-10.762, -0.889, -4.729], [-12.299, 1.775, -4.726], [-7.694, -0.889, -4.727], [-9.228, 1.775, -4.73], [-4.61, 4.438, -4.727], [-6.152, 1.775, -4.728], [-1.541, 4.438, -4.729], [-3.075, 1.774, -4.73], [-13.841, -0.888, -2.836], [-10.765, -0.888, -2.836], [-12.303, 1.776, -2.836], [-7.69, -0.888, -2.836], [-9.227, 1.776, -2.836], [-4.614, 4.44, -2.836], [-6.152, 1.776, -2.836], [-1.538, 4.44, -2.836], [-3.076, 1.776, -2.836], [-12.303, 0.0, -2.205], [-9.227, 0.0, -2.205], [-10.765, 2.664, -2.205], [-6.152, 0.0, -2.205], [-7.69, 2.664, -2.205], [-3.076, 0.0, -2.205], [-4.614, 2.664, -2.205], [0.0, 0.0, -2.205], [-1.538, 2.664, -2.205], [-12.303, 0.0, -0.312], [-9.227, 0.0, -0.312], [-10.765, 2.664, -0.312], [-6.152, 0.0, -0.312], [-7.69, 2.664, -0.312], [-3.076, 0.0, -0.312], [-4.614, 2.664, -0.312], [0.0, 0.0, -0.312], [-1.538, 2.664, -0.312], [-13.841, -0.888, 0.312], [-10.765, -0.888, 0.312], [-12.303, 1.776, 0.312], [-7.69, -0.888, 0.312], [-9.227, 1.776, 0.312], [-4.614, 4.44, 0.312], [-6.152, 1.776, 0.312], [-1.538, 4.44, 0.312], [-3.076, 1.776, 0.312], [-13.841, -0.888, 2.199], [-10.765, -0.888, 2.199], [-12.303, 1.776, 2.199], [-7.69, -0.888, 2.199], [-9.227, 1.776, 2.199], [-4.614, 4.44, 2.199], [-6.152, 1.776, 2.199], [-1.538, 4.44, 2.199], [-3.076, 1.776, 2.199], [-1.538, 0.888, 2.83], [-12.303, -1.776, 2.83], [-13.841, 0.888, 2.83], [-9.227, -1.776, 2.83], [-10.765, 0.888, 2.83], [-6.152, 3.552, 2.83], [-7.69, 0.888, 2.83], [-3.076, 3.552, 2.83], [-4.614, 0.888, 2.83], [-1.531, 0.887, 4.736], [-12.308, -1.773, 4.737], [-13.839, 0.882, 4.733], [-9.226, -1.771, 4.728], [-10.769, 0.896, 4.727], [-6.152, 3.548, 4.725], [-7.691, 0.882, 4.726], [-3.07, 3.56, 4.726], [-4.614, 0.896, 4.726], [-13.843, -0.888, 5.375], [-10.768, -0.879, 5.339], [-12.311, 1.776, 5.353], [-7.682, -0.894, 5.353], [-9.222, 1.779, 5.338], [-4.617, 4.446, 5.33], [-6.162, 1.771, 5.347], [-1.526, 4.437, 5.355], [-3.069, 1.784, 5.336], [-4.615, 4.446, 7.212], [-3.072, 1.787, 7.222], [-10.766, -0.875, 7.224], [-9.218, 1.779, 7.226], [-12.317, 1.776, 7.252], [-6.175, 1.765, 7.248], [-1.518, 4.434, 7.257], [-7.668, -0.898, 7.262], [-0.006, 1.779, 7.307], [-10.765, 2.666, 7.812], [-3.068, 0.001, 7.807], [-4.63, 2.664, 7.808], [-9.214, 0.001, 7.834], [-12.29, 0.008, 7.897], [-6.13, -0.003, 7.895], [-7.703, 2.661, 7.906], [-1.561, 2.671, 7.916], [-13.837, 2.666, 7.922], [-10.771, 2.652, 9.664], [-3.055, -0.012, 9.658], [-4.661, 2.653, 9.661], [-9.197, -0.009, 9.709], [-12.278, 0.006, 9.841], [-6.107, -0.007, 9.85], [-7.731, 2.656, 9.869], [-1.593, 2.674, 9.884], [-13.836, -2.654, 9.88], [-10.694, -0.966, 10.333], [-3.212, 1.69, 10.34], [-4.503, 4.364, 10.351], [-9.33, 1.721, 10.392], [-6.145, 1.809, 10.409], [-12.236, 1.798, 10.42], [-7.682, -0.844, 10.429], [-1.583, 4.492, 10.436], [-0.01, 1.832, 10.469], [-8.019, 2.752, 12.522], [-5.475, 0.187, 12.528], [-2.451, 2.896, 12.541], [-11.027, 0.369, 12.588], [-13.696, -2.558, 12.567], [-10.862, 3.037, 13.036], [-5.295, 2.867, 13.095], [-2.619, 0.232, 13.111], [-8.206, 0.106, 13.101], [-13.675, 0.124, 13.198], [-9.521, 1.579, 14.792], [-3.978, 1.551, 14.793], [-6.759, -1.194, 14.792], [-12.277, -1.156, 14.834], [-1.232, 4.177, 14.842], [-6.748, 1.472, 15.417], [-3.991, 4.218, 15.433], [-9.515, -1.098, 15.438], [-12.281, 1.524, 15.451], [-1.21, 1.502, 15.463], [-1.213, 4.188, 17.622], [-12.284, -1.13, 17.622], [-6.747, -1.138, 17.598], [-3.982, 1.532, 17.601], [-9.519, 1.533, 17.597], [-1.212, 1.529, 18.311], [-12.284, 1.534, 18.304], [-6.747, 1.528, 18.285], [-3.982, 4.196, 18.294], [-9.516, -1.13, 18.296], [-13.667, 0.201, 19.946], [-10.898, 2.864, 19.938], [-5.364, 2.862, 19.93], [-2.599, 0.199, 19.941], [-8.13, 0.201, 19.93], [-2.597, 2.863, 20.648], [-13.668, -2.463, 20.651], [-8.13, 2.864, 20.638], [-5.365, 0.199, 20.641], [-10.897, 0.201, 20.646], [-13.67, 0.203, 22.778], [-10.902, 2.865, 22.772], [-5.363, 2.864, 22.768], [-2.596, 0.2, 22.775], [-8.133, 0.202, 22.766], [-2.594, 2.864, 23.481], [-13.668, -2.46, 23.484], [-8.13, 2.867, 23.47], [-5.363, 0.201, 23.474], [-10.903, 0.202, 23.476], [-1.209, 1.533, 25.122], [-12.284, 1.536, 25.117], [-6.745, 1.532, 25.111], [-3.98, 4.196, 25.114], [-9.515, -1.128, 25.107], [-1.213, 4.196, 25.827], [-12.28, -1.126, 25.834], [-6.748, -1.133, 25.813], [-3.976, 1.533, 25.817], [-9.516, 1.538, 25.802]]}, "structure_relaxed_in_r2scan": {"lattice_angstrom": [[0.0, 5.327, 0.0], [-13.841, -2.664, 0.0], [-4.651, 1.685, 43.295]], "species": ["Zr", "Zr", "Zr", "Zr", "Zr", "Ga", "Ga", "Ga", "Ga", "Ga", "Ga", "Ga", "Ga", "Ga", "Ga", "Zr", "Zr", "Zr", "Zr", "Zr", "C", "C", "C", "C", "C", "C", "C", "C", "C", "Si", "Si", "Si", "Si", "Si", "Si", "Si", "Si", "Si", "C", "C", "C", "C", "C", "C", "C", "C", "C", "Si", "Si", "Si", "Si", "Si", "Si", "Si", "Si", "Si", "C", "C", "C", "C", "C", "C", "C", "C", "C", "Si", "Si", "Si", "Si", "Si", "Si", "Si", "Si", "Si", "C", "C", "C", "C", "C", "C", "C", "C", "C", "Si", "Si", "Si", "Si", "Si", "Si", "Si", "Si", "Si", "C", "C", "C", "C", "C", "C", "C", "C", "C", "Si", "Si", "Si", "Si", "Si", "Si", "Si", "Si", "Si", "C", "C", "C", "C", "C", "C", "C", "C", "C", "Si", "Si", "Si", "Si", "Si", "Si", "Si", "Si", "Si", "C", "C", "C", "C", "C", "C", "C", "C", "C", "Si", "Si", "Si", "Si", "Si", "Si", "Si", "Si", "Si", "C", "C", "C", "C", "C", "C", "C", "C", "C", "Si", "Si", "Si", "Si", "Si", "Si", "Si", "Si", "Si", "C", "C", "C", "C", "C", "C", "C", "C", "C", "Si", "Si", "Si", "Si", "Si", "Si", "Si", "Si", "Si", "Zr", "Zr", "Zr", "Zr", "Zr", "Ga", "Ga", "Ga", "Ga", "Ga", "Ga", "Ga", "Ga", "Ga", "Ga", "Zr", "Zr", "Zr", "Zr", "Zr", "Zr", "Zr", "Zr", "Zr", "Zr", "Ga", "Ga", "Ga", "Ga", "Ga", "Ga", "Ga", "Ga", "Ga", "Ga", "Zr", "Zr", "Zr", "Zr", "Zr", "Zr", "Zr", "Zr", "Zr", "Zr", "Ga", "Ga", "Ga", "Ga", "Ga", "Ga", "Ga", "Ga", "Ga", "Ga", "Zr", "Zr", "Zr", "Zr", "Zr"], "cartesian_positions_angstrom": [[-4.863, 2.536, -15.431], [-7.619, -0.133, -15.375], [-10.391, 2.487, -15.406], [-13.161, -0.138, -15.406], [-2.086, -0.179, -15.401], [-4.853, -0.13, -14.754], [-13.156, 2.525, -14.749], [-2.089, 2.487, -14.731], [-10.394, -0.176, -14.722], [-7.627, 2.537, -14.677], [-0.67, 3.831, -13.192], [-3.484, 1.112, -13.19], [-8.967, 1.052, -13.14], [-11.821, -1.446, -13.186], [-6.244, 4.001, -13.142], [-6.17, 1.407, -12.295], [-11.722, 1.249, -12.302], [-0.795, 1.169, -12.247], [-3.395, 3.716, -12.192], [-9.121, -1.686, -12.103], [-10.739, 2.631, -10.443], [-1.57, 2.621, -10.457], [-7.675, 2.644, -10.457], [-4.64, 2.658, -10.435], [-3.057, -0.07, -10.415], [-9.247, -0.074, -10.408], [-13.81, -2.629, -10.389], [-12.313, 0.065, -10.352], [-6.144, 0.073, -10.341], [-9.221, 1.707, -9.822], [-3.098, 1.716, -9.832], [-1.506, 4.41, -9.821], [-10.812, -0.9, -9.795], [-7.638, -0.874, -9.794], [-4.652, -0.869, -9.769], [-13.808, -0.835, -9.737], [-12.308, 1.824, -9.708], [-6.148, 1.818, -9.684], [-9.221, 1.757, -7.9], [-3.082, 1.756, -7.903], [-10.775, -0.903, -7.88], [-1.526, 4.42, -7.895], [-7.689, -0.898, -7.881], [-4.613, 4.433, -7.868], [-0.007, 1.78, -7.855], [-12.297, 1.788, -7.836], [-6.154, 1.791, -7.825], [-9.231, 3.536, -7.268], [-3.069, 3.534, -7.27], [-1.547, 0.873, -7.264], [-10.757, 0.877, -7.253], [-7.696, 0.88, -7.246], [-4.606, 0.883, -7.243], [-13.844, 0.892, -7.234], [-12.303, -1.77, -7.226], [-6.151, 3.561, -7.226], [-1.54, 0.881, -5.357], [-12.305, -1.774, -5.336], [-13.841, 0.886, -5.341], [-9.227, -1.783, -5.359], [-10.762, 0.883, -5.351], [-6.152, 3.554, -5.336], [-7.691, 0.882, -5.348], [-3.074, 3.545, -5.36], [-4.612, 0.885, -5.347], [-13.845, -0.891, -4.726], [-10.762, -0.891, -4.728], [-12.301, 1.773, -4.727], [-7.693, -0.891, -4.726], [-9.227, 1.773, -4.729], [-4.61, 4.437, -4.728], [-6.152, 1.773, -4.728], [-1.541, 4.436, -4.73], [-3.074, 1.773, -4.731], [-13.841, -0.888, -2.836], [-10.765, -0.888, -2.836], [-12.303, 1.776, -2.836], [-7.69, -0.888, -2.836], [-9.227, 1.776, -2.836], [-4.614, 4.44, -2.836], [-6.152, 1.776, -2.836], [-1.538, 4.44, -2.836], [-3.076, 1.776, -2.836], [-12.303, 0.0, -2.205], [-9.227, 0.0, -2.205], [-10.765, 2.664, -2.205], [-6.152, 0.0, -2.205], [-7.69, 2.664, -2.205], [-3.076, 0.0, -2.205], [-4.614, 2.664, -2.205], [0.0, 0.0, -2.205], [-1.538, 2.664, -2.205], [-12.303, 0.0, -0.312], [-9.227, 0.0, -0.312], [-10.765, 2.664, -0.312], [-6.152, 0.0, -0.312], [-7.69, 2.664, -0.312], [-3.076, 0.0, -0.312], [-4.614, 2.664, -0.312], [0.0, 0.0, -0.312], [-1.538, 2.664, -0.312], [-13.841, -0.888, 0.312], [-10.765, -0.888, 0.312], [-12.303, 1.776, 0.312], [-7.69, -0.888, 0.312], [-9.227, 1.776, 0.312], [-4.614, 4.44, 0.312], [-6.152, 1.776, 0.312], [-1.538, 4.44, 0.312], [-3.076, 1.776, 0.312], [-13.841, -0.888, 2.199], [-10.765, -0.888, 2.199], [-12.303, 1.776, 2.199], [-7.69, -0.888, 2.199], [-9.227, 1.776, 2.199], [-4.614, 4.44, 2.199], [-6.152, 1.776, 2.199], [-1.538, 4.44, 2.199], [-3.076, 1.776, 2.199], [-1.538, 0.888, 2.83], [-12.303, -1.776, 2.83], [-13.841, 0.888, 2.83], [-9.227, -1.776, 2.83], [-10.765, 0.888, 2.83], [-6.152, 3.552, 2.83], [-7.69, 0.888, 2.83], [-3.076, 3.552, 2.83], [-4.614, 0.888, 2.83], [-1.538, 0.882, 4.732], [-12.311, -1.776, 4.734], [-13.842, 0.879, 4.73], [-9.227, -1.776, 4.73], [-10.77, 0.892, 4.73], [-6.154, 3.544, 4.727], [-7.694, 0.879, 4.727], [-3.074, 3.554, 4.728], [-4.62, 0.891, 4.729], [-13.849, -0.893, 5.365], [-10.769, -0.886, 5.342], [-12.313, 1.775, 5.352], [-7.685, -0.896, 5.355], [-9.226, 1.776, 5.345], [-4.62, 4.441, 5.336], [-6.167, 1.768, 5.35], [-1.529, 4.432, 5.353], [-3.074, 1.778, 5.338], [-4.619, 4.44, 7.221], [-3.08, 1.778, 7.224], [-10.769, -0.884, 7.224], [-9.226, 1.775, 7.235], [-12.318, 1.775, 7.248], [-6.179, 1.763, 7.255], [-1.523, 4.429, 7.256], [-7.675, -0.9, 7.264], [-0.017, 1.77, 7.284], [-10.77, 2.663, 7.839], [-3.072, -0.008, 7.819], [-4.633, 2.657, 7.821], [-9.224, -0.006, 7.847], [-12.302, -0.002, 7.874], [-6.136, -0.006, 7.899], [-7.711, 2.659, 7.91], [-1.565, 2.662, 7.908], [-13.838, 2.663, 7.918], [-10.777, 2.652, 9.696], [-3.063, -0.038, 9.67], [-4.658, 2.629, 9.677], [-9.214, -0.025, 9.715], [-12.305, -0.013, 9.769], [-6.108, -0.011, 9.855], [-7.74, 2.66, 9.88], [-1.598, 2.654, 9.867], [-13.834, -2.656, 9.889], [-10.736, -0.949, 10.404], [-3.209, 1.66, 10.368], [-4.508, 4.335, 10.392], [-9.339, 1.702, 10.418], [-6.158, 1.811, 10.417], [-12.24, 1.753, 10.422], [-7.691, -0.831, 10.437], [-1.578, 4.473, 10.431], [-0.006, 1.841, 10.46], [-7.995, 2.751, 12.535], [-5.457, 0.205, 12.566], [-2.478, 2.919, 12.557], [-10.977, 0.426, 12.713], [-13.657, -2.569, 12.565], [-10.835, 3.088, 13.095], [-5.289, 2.879, 13.154], [-2.599, 0.247, 13.15], [-8.185, 0.113, 13.147], [-13.658, 0.118, 13.179], [-9.466, 1.604, 14.828], [-3.955, 1.573, 14.811], [-6.742, -1.168, 14.807], [-12.282, -1.139, 14.835], [-1.202, 4.189, 14.826], [-6.715, 1.495, 15.467], [-3.968, 4.246, 15.466], [-9.503, -1.078, 15.478], [-12.246, 1.531, 15.471], [-1.201, 1.522, 15.473], [-1.204, 4.2, 17.629], [-12.271, -1.128, 17.635], [-6.737, -1.12, 17.62], [-3.971, 1.542, 17.62], [-9.512, 1.542, 17.62], [-1.202, 1.539, 18.312], [-12.277, 1.539, 18.316], [-6.743, 1.544, 18.304], [-3.97, 4.203, 18.303], [-9.506, -1.124, 18.311], [-13.661, 0.207, 19.938], [-10.892, 2.873, 19.938], [-5.357, 2.872, 19.93], [-2.587, 0.206, 19.936], [-8.123, 0.209, 19.933], [-2.587, 2.87, 20.614], [-13.663, -2.456, 20.62], [-8.122, 2.872, 20.617], [-5.354, 0.208, 20.607], [-10.89, 0.207, 20.616], [-13.665, 0.21, 22.769], [-10.896, 2.871, 22.769], [-5.36, 2.87, 22.758], [-2.586, 0.207, 22.773], [-8.127, 0.203, 22.765], [-2.589, 2.87, 23.441], [-13.66, -2.454, 23.451], [-8.128, 2.867, 23.439], [-5.358, 0.207, 23.44], [-10.898, 0.209, 23.446], [-1.204, 1.54, 25.072], [-12.278, 1.542, 25.077], [-6.738, 1.539, 25.063], [-3.978, 4.198, 25.064], [-9.518, -1.128, 25.059], [-1.206, 4.201, 25.761], [-12.281, -1.121, 25.784], [-6.75, -1.126, 25.752], [-3.972, 1.534, 25.747], [-9.509, 1.539, 25.753]]}}], "run_times": ["structure search with the learned potential PET-MAD, 2 runs (138 to 242 atoms): 733 to 1,240 s each on 16 vCPUs (AMD EPYC).", "r²SCAN relaxation in our DFT code (242 atoms): 609 s on 16 vCPUs (AMD EPYC).", "r²SCAN single point in our DFT code (242 atoms): 1,695 s on 16 vCPUs (AMD EPYC)."]}